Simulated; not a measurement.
{"title": "Pd dissolved in RuAl", "series": ["Guests in RuAl, on the Al site", "Guests in RuAl, on the Ru site", "Pd in intermetallic compounds, on a host atom's site"], "method": "Plane-wave PAW DFT in our DFT code, in a neutral periodic cell of the ideal crystal, of fixed size, at 0 K, with no zero-point energy or spin–orbit coupling. The learned potential PET-MAD-S 1.6 proposed starting structures, and gives none of the values. r²SCAN relaxed them with quicker settings: a 2×2×2 k-mesh, a smearing of 0.2 eV, coarser grids, larger cores for a host's late metals, and plane waves that fade out around 390 eV. r²SCAN's energies are single points at those structures, on a 5×5×5 mesh (interpolated from a coarser one) with that cutoff at 450 eV and a search for lower electronic and magnetic states, and are extrapolated from a smearing of 0.1 eV to none. PBEsol, RPBE and optB86b-vdW gave single points on the coarse mesh, with spin only where r²SCAN has moments and with those structures stretched to each one's own lattice, and take r²SCAN's correction for the mesh.", "definitions": "A solution energy is that of putting one guest atom in the crystal, and is positive where that costs energy. The guest comes from face-centred cubic Pd. A removed host atom goes to a reservoir at either of two limits. Each is where the host meets that pure element (hexagonal close-packed Ru; face-centred cubic Al) or, if that comes first, where the other element's vacancies cost nothing. Each method has its own limits, which are named as in r²SCAN. These are outer bounds, which ignore antisites, the host's other compounds and any that the guest would form. A relaxation volume is by how much the defect would swell a free crystal, from the cell's pressure. The strain energy is roughly what that swelling would take off the solution energy, and hasn't been taken off. A route's highest saddle includes the making of any vacancy, and so is its activation energy in equilibrium, along its easiest direction. Routes and sites that aren't listed aren't compared, and may be lower.", "known_errors": "These solution energies haven't been checked against measurements. In compounds, activation energies were on average 51% off the measured ones, and 9 of 10 were too high. That misses our mark for the values. In tests, a final mesh 1.6 times as dense moved 9 solution energies by 0.03 eV on average (0.9% of their size, and 0.06 eV at most). Cells of twice the size moved 15 solution energies by 0.05 eV on average (1.4% of their size, and 0.19 eV at most). VASP in our DFT code's place moved 9 solution energies by 0.01 eV on average (0.3% of their size, and 0.03 eV at most).", "doubts": ["Some of these results are doubtful; see the notes after them."], "host": {"name": "RuAl", "structure": "CsCl type", "space_group": "Pm-3m (221)", "r²SCAN lattice constants, Å": [2.983, 2.983, 2.983], "r²SCAN bulk modulus, GPa": 220, "supercell": "108 sites, at least 12.66 Å from their images", "formation energy, eV per atom": {"r²SCAN": -0.71, "PBEsol": -0.63, "RPBE": -0.63, "optB86b-vdW": -0.63}, "r²SCAN mean Bader charges, e": {"Ru": -2.12, "Al": 2.12}, "r²SCAN chemical potentials, in eV from the pure elements'": {"Ru-rich": {"Ru": 0.0, "Al": -1.42}, "Al-rich": {"Ru": -1.42, "Al": 0.0}}}, "sites": {"on the Ru site": {"solution energy, eV": {"against pure Ru": {"r²SCAN": -0.97, "PBEsol": -1.03, "RPBE": -0.9, "optB86b-vdW": -0.96}, "Ru-rich": {"r²SCAN": -0.97, "PBEsol": -1.03, "RPBE": -0.9, "optB86b-vdW": -0.96}, "Al-rich": {"r²SCAN": -2.39, "PBEsol": -2.28, "RPBE": -2.16, "optB86b-vdW": -2.22}}, "agreement": "r²SCAN, PBEsol, RPBE and optB86b-vdW put its value against pure Ru from -1.03 to -0.90 eV, a spread of 13% of r²SCAN's value.", "in r²SCAN": {"guest's nearest atoms' distances, Å": {"Al": [2.63, 2.63, 2.63, 2.63, 2.63, 2.63, 2.63, 2.63], "Ru": [2.97, 2.97, 2.97, 2.97, 2.97, 2.97]}, "guest's Bader charge, e": -1.58, "guest's Bader volume, Å³": 20.1, "guest's moment, μB": 0.0, "relaxation volume, Å³": 1.0, "those distances in the perfect crystal, Å": {"Al": [2.58, 2.58, 2.58, 2.58, 2.58, 2.58, 2.58, 2.58], "Ru": [2.98, 2.98, 2.98, 2.98, 2.98, 2.98]}, "guest's distance from the site, Å": 0.0, "largest move of a host atom, Å": 0.05, "strain energy of the fixed cell, eV": 0.0, "atoms around the guest (x y z from it, Å)": "Al 1.52 1.52 1.52; Al 1.52 1.52 -1.52; Al -1.52 1.52 -1.52; Al -1.52 -1.52 -1.52; Al -1.52 1.52 1.52; Al -1.52 -1.52 1.52; Al 1.52 -1.52 -1.52; Al 1.52 -1.52 1.52; Ru 0.00 2.97 0.00; Ru 2.97 0.00 0.00; Ru -2.97 0.00 0.00; Ru 0.00 -2.97 0.00; Ru 0.00 0.00 -2.97; Ru 0.00 0.00 2.97"}}, "on the Al site": {"solution energy, eV": {"against pure Al": {"r²SCAN": 2.4, "PBEsol": 2.16, "RPBE": 2.18, "optB86b-vdW": 2.18}, "Ru-rich": {"r²SCAN": 0.98, "PBEsol": 0.91, "RPBE": 0.91, "optB86b-vdW": 0.92}, "Al-rich": {"r²SCAN": 2.4, "PBEsol": 2.16, "RPBE": 2.18, "optB86b-vdW": 2.18}}, "agreement": "r²SCAN, PBEsol, RPBE and optB86b-vdW put its value against pure Al from 2.16 to 2.40 eV, a spread of 10% of r²SCAN's value.", "in r²SCAN": {"guest's nearest atoms' distances, Å": {"Ru": [2.61, 2.61, 2.61, 2.61, 2.61, 2.61, 2.61, 2.61], "Al": [2.98, 2.98, 2.98, 2.98, 2.98, 2.98]}, "guest's Bader charge, e": -0.31, "guest's Bader volume, Å³": 14.1, "guest's moment, μB": 0.0, "relaxation volume, Å³": 2.6, "those distances in the perfect crystal, Å": {"Ru": [2.58, 2.58, 2.58, 2.58, 2.58, 2.58, 2.58, 2.58], "Al": [2.98, 2.98, 2.98, 2.98, 2.98, 2.98]}, "guest's distance from the site, Å": 0.0, "largest move of a host atom, Å": 0.03, "strain energy of the fixed cell, eV": 0.0, "atoms around the guest (x y z from it, Å)": "Ru -1.50 -1.50 1.51; Ru -1.50 1.50 1.51; Ru 1.50 -1.50 1.51; Ru 1.50 1.50 1.51; Ru 1.50 1.50 -1.51; Ru -1.50 -1.50 -1.51; Ru 1.50 -1.50 -1.51; Ru -1.50 1.50 -1.51; Al 0.00 0.00 2.98; Al 0.00 0.00 -2.98; Al 2.98 0.00 0.00; Al -2.98 0.00 0.00; Al 0.00 2.98 0.00; Al 0.00 -2.98 0.00"}}}, "compared": {"Ru-rich": {"lowest of these sites": {"r²SCAN": "Ru site", "PBEsol": "Ru site", "RPBE": "Ru site", "optB86b-vdW": "Ru site"}, "each route's highest saddle over the guest on its lowest site, eV": {"by Ru vacancies": {"r²SCAN": 3.92, "PBEsol": 4.1, "RPBE": 3.67, "optB86b-vdW": 3.84}, "by Al vacancies": {"r²SCAN": 7.13, "PBEsol": 7.46, "RPBE": 6.62, "optB86b-vdW": 7.1}}, "lowest of these routes": {"r²SCAN": "by Ru vacancies", "PBEsol": "by Ru vacancies", "RPBE": "by Ru vacancies", "optB86b-vdW": "by Ru vacancies"}}, "Al-rich": {"lowest of these sites": {"r²SCAN": "Ru site", "PBEsol": "Ru site", "RPBE": "Ru site", "optB86b-vdW": "Ru site"}, "each route's highest saddle over the guest on its lowest site, eV": {"by Ru vacancies": {"r²SCAN": 2.5, "PBEsol": 2.85, "RPBE": 2.4, "optB86b-vdW": 2.59}, "by Al vacancies": {"r²SCAN": 11.4, "PBEsol": 11.22, "RPBE": 10.42, "optB86b-vdW": 10.87}}, "lowest of these routes": {"r²SCAN": "by Ru vacancies", "PBEsol": "by Ru vacancies", "RPBE": "by Ru vacancies", "optB86b-vdW": "by Ru vacancies"}}}, "notes_on_the_results": {"doubts": ["The route by Al vacancies has doubts, which its own record lists."]}, "run_times": ["r²SCAN relaxation of the perfect supercell, in our DFT code (108 atoms): 33 s on 16 vCPUs (AMD EPYC).", "r²SCAN single points at the full cutoff, on the fine mesh with a search for lower electronic states, and on the coarse mesh, in our DFT code, 3 runs (108 atoms): 963 to 2,097 s each on 16 vCPUs (AMD EPYC, Intel Xeon).", "single points in PBEsol, RPBE, optB86b-vdW, in our DFT code, 3 runs (108 atoms): 70 to 391 s each on 8 vCPUs (AMD EPYC, Intel Xeon).", "relaxations of a reference crystal or molecule in each functional, in our DFT code, 8 runs (1 to 2 atoms): 5 to 15 s each on 8 vCPUs (AMD EPYC, Intel Xeon).", "a search for single sites' forms with the learned potential PET-MAD-S 1.6, which only proposes structures, 2 runs (108 atoms): 47 to 50 s each on 4 vCPUs (Intel Xeon).", "r²SCAN relaxations of one site, in our DFT code, 2 runs (108 atoms): 28 to 59 s each on 8 vCPUs (AMD EPYC)."]}